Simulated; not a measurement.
{"material": "amorphous Al₅₉Na₃₀Ti₁₁ oxide", "family": "silicate glasses and oxynitrides", "design": {"base": "Al", "second": "Ti", "second_percent": 11, "third": "Na", "third_percent": 30, "fourth": null, "fourth_percent": 0, "nitrogen": 0}, "nominal_atomic_percent": {"Al": 26.16, "Na": 13.3, "O": 55.65, "Ti": 4.88}, "method": "One cell of this glass, which learned potentials quenched from the melt and DFT then relaxed. One cell's values scatter about the glass's. Springs kept the hot anions from pairing. So fast a quench leaves more disorder than a real glass has, and the composition may really crystallise or unmix. VASP then calculated the cells in r²SCAN+rVV10 at one k-point, without spin. A cell counts as relaxed if no force is over 0.15 eV/Å. A learned potential proposes how the ions follow a strain or a field, and directions in which it slides are pinned. That can leave one cell's modulus a fifth too high. The moduli are Voigt's averages, an upper bound. Neighbours are counted within 1.32 times the cation's usual distance to its three nearest anions, and their means are over the cations. The mean bond length averages each kind of bond's median. The formation energy is from the elements' crystals and molecules, whose runs had their own cutoff and k-meshes, with no correction. The electrons' responses are plain r²SCAN's. The spectrum is of independent electrons on a finer mesh, with the empty bands raised by HSE06's shift. Tauc's line is fitted where α is 30,000 to 200,000 per cm, and no gap is given where it ends well below the cells' lowest transitions. The index is at 633 nm, from ε∞ in a finite field, with that spectrum's dispersion.", "check_against_measurements": {"summary": "Against measurements on dense films and bulk glasses of oxides and oxynitrides, this method's mean error, and its root-mean-square error in a change, were: density 1% low and 5% (45 cases); Young's modulus 18% low and 21% (29 cases); index 1% high and 3% (34 cases); dielectric constant κ 3% low and 37% (76 cases); Tauc gap 13% low and 23% (31 cases, and 1 with no value). Over amorphous materials of all sorts, they were 1% high and 2% for 50 bond lengths, and 1% high and 13% for 53 coordination numbers. No formation energy or thermal conductivity was compared.", "properties": {"density": {"bar": "met", "least_change_taken_as_resolved": "12%"}, "Young's modulus": {"bar": "missed, with an error in a change of 21% (23% among films), against a bar of 11% and 64% for predicting no change", "least_change_taken_as_resolved": "26%"}, "refractive index": {"bar": "missed, with an error in a change of 4.1% among films, against a bar of 3.5% and 19% for predicting no change", "least_change_taken_as_resolved": "7%"}, "dielectric constant κ": {"bar": "missed, with an error in a change of 37% (45% among films), against a bar of 15% and 90% for predicting no change", "least_change_taken_as_resolved": "57%"}, "Tauc gap": {"bar": "missed, with an error in a change of 23%, against a bar of 9% and 39% for predicting no change", "least_change_taken_as_resolved": "26%"}, "mean bond length": {"bar": "missed, with an error in a change of 2.7% among films, against a bar of 2% and 22% for predicting no change", "least_change_taken_as_resolved": "4%"}, "mean coordination number": {"bar": "missed, with an error in a change of 13% (15% among films), against a bar of 10% and 69% for predicting no change", "least_change_taken_as_resolved": "17%"}}}, "atoms_in_the_cell": {"Al": 26, "Na": 14, "O": 56, "Ti": 5}, "density_g_per_cm3": 2.846, "youngs_modulus_gpa": 87.709, "mean_coordination": 4.689, "mean_bond_length_angstrom": 2.028, "formation_energy_ev_per_atom": -2.994, "bulk_modulus_gpa": 68.183, "shear_modulus_gpa": 34.112, "failures": [], "structure_from_the_learned_potential": {"cubic_cell_side_angstrom": 10.854, "positions_angstrom": {"Al": [[7.632, 7.951, 9.078], [7.543, 6.439, 4.023], [9.822, 5.869, 9.191], [5.546, 0.64, 1.032], [2.5, 2.562, 9.385], [7.567, 3.548, 4.81], [1.669, 5.22, 7.51], [4.11, 0.286, 5.668], [5.376, 6.445, 1.91], [9.952, 7.862, 3.014], [7.375, 0.789, 3.569], [1.364, 2.674, 1.56], [3.495, 4.736, 2.649], [2.415, 7.637, 2.968], [7.19, 4.878, 9.459], [6.84, 1.205, 6.451], [7.643, 0.232, 9.569], [10.128, 2.38, 3.917], [9.202, 10.263, 5.04], [3.152, 0.021, 2.617], [0.828, 0.935, 6.45], [2.854, 10.64, 10.433], [10.005, 8.858, 7.324], [8.381, 6.492, 0.835], [4.889, 2.326, 3.456], [5.285, 3.484, 0.436]], "Na": [[1.259, 9.556, 4.875], [2.883, 8.355, 7.118], [2.386, 3.176, 5.404], [5.261, 2.015, 8.586], [9.803, 3.259, 7.044], [10.525, 4.925, 2.652], [4.513, 6.159, 5.279], [1.47, 5.297, 0.044], [9.17, 3.038, 0.308], [10.825, 0.106, 2.118], [5.173, 10.013, 8.582], [0.179, 8.455, 10.688], [7.442, 5.863, 6.867], [7.184, 8.996, 1.298]], "O": [[7.339, 6.557, 10.211], [5.001, 2.224, 1.651], [9.26, 6.694, 4.14], [10.587, 2.601, 2.216], [3.971, 10.634, 1.013], [3.899, 6.476, 2.992], [7.143, 6.365, 2.234], [10.026, 9.406, 3.73], [2.556, 3.746, 8.036], [5.178, 7.838, 0.905], [6.907, 3.781, 10.747], [5.117, 1.536, 6.35], [0.674, 7.041, 3.123], [6.716, 0.053, 2.18], [9.229, 7.903, 1.43], [6.803, 5.111, 4.855], [6.554, 7.946, 7.677], [8.659, 4.741, 8.523], [8.58, 8.964, 6.234], [4.093, 3.456, 9.966], [9.137, 3.784, 4.139], [6.21, 0.906, 10.339], [1.961, 4.292, 2.036], [3.659, 6.151, 9.985], [2.056, 1.302, 2.341], [9.191, 0.993, 10.042], [3.997, 3.717, 3.956], [3.256, 0.997, 9.283], [7.265, 10.771, 5.151], [2.244, 7.565, 1.073], [5.844, 4.909, 8.316], [2.417, 0.297, 6.072], [4.891, 9.624, 6.197], [4.839, 4.838, 1.455], [4.262, 0.702, 3.883], [0.913, 5.08, 5.934], [6.552, 7.748, 4.724], [9.697, 5.546, 0.143], [9.11, 0.912, 3.861], [7.569, 9.39, 9.986], [6.616, 2.363, 3.834], [0.659, 1.568, 8.114], [0.631, 5.682, 8.799], [2.545, 9.364, 3.119], [7.749, 2.663, 6.299], [7.146, 0.315, 7.894], [3.26, 6.026, 7.343], [3.306, 9.103, 9.627], [2.346, 7.303, 4.877], [0.373, 2.155, 5.271], [10.487, 10.511, 6.233], [9.281, 7.491, 8.544], [1.303, 2.735, 10.645], [1.123, 10.659, 10.83], [10.571, 9.767, 8.741], [0.347, 7.857, 6.477]], "Ti": [[6.637, 8.916, 6.093], [0.011, 0.499, 9.489], [3.62, 7.763, 10.819], [0.683, 6.71, 5.137], [4.08, 5.0, 8.668]]}}, "structure_relaxed_by_dft": {"cubic_cell_side_angstrom": 10.799, "positions_angstrom": {"Al": [[7.609, 7.919, 9.064], [7.505, 6.412, 4.021], [9.796, 5.848, 9.166], [5.519, 0.618, 1.004], [2.32, 2.455, 9.179], [7.524, 3.536, 4.784], [1.657, 5.222, 7.453], [4.105, 0.284, 5.642], [5.342, 6.401, 1.902], [9.908, 7.824, 2.996], [7.356, 0.784, 3.538], [1.342, 2.631, 1.513], [3.464, 4.695, 2.615], [2.388, 7.581, 2.951], [7.162, 4.835, 9.395], [6.834, 1.198, 6.423], [7.613, 0.235, 9.525], [10.09, 2.383, 3.896], [9.168, 10.218, 5.036], [3.139, 0.005, 2.607], [0.839, 0.963, 6.438], [2.834, 10.564, 10.38], [9.98, 8.852, 7.329], [8.331, 6.441, 0.84], [4.865, 2.305, 3.422], [5.226, 3.449, 0.398]], "Na": [[1.28, 9.495, 4.905], [2.888, 8.303, 7.14], [2.41, 3.167, 5.43], [5.199, 2.032, 8.529], [9.797, 3.427, 6.838], [10.492, 4.896, 2.583], [4.469, 6.153, 5.26], [1.514, 5.3, 0.029], [9.109, 3.02, 0.336], [10.798, 0.088, 2.156], [5.131, 10.009, 8.556], [0.156, 8.422, 10.609], [7.365, 5.846, 6.84], [7.127, 8.921, 1.321]], "O": [[7.297, 6.511, 10.165], [4.962, 2.194, 1.623], [9.222, 6.679, 4.157], [10.524, 2.577, 2.193], [3.955, 10.543, 1.004], [3.861, 6.432, 2.975], [7.11, 6.313, 2.235], [10.015, 9.346, 3.751], [2.522, 3.717, 7.921], [5.154, 7.808, 0.919], [6.862, 3.731, 10.671], [5.114, 1.532, 6.319], [0.663, 6.975, 3.09], [6.706, 0.056, 2.143], [9.173, 7.861, 1.422], [6.749, 5.09, 4.844], [6.538, 7.893, 7.664], [8.631, 4.759, 8.448], [8.554, 8.922, 6.237], [4.009, 3.434, 9.893], [9.103, 3.791, 4.13], [6.149, 0.897, 10.244], [1.947, 4.247, 1.958], [3.656, 6.112, 9.938], [2.063, 1.296, 2.325], [9.14, 1.017, 10.021], [3.961, 3.683, 3.928], [3.237, 0.964, 9.219], [7.241, 10.712, 5.121], [2.22, 7.527, 1.057], [5.813, 4.856, 8.257], [2.415, 0.318, 6.041], [4.866, 9.573, 6.196], [4.814, 4.802, 1.432], [4.265, 0.674, 3.858], [0.832, 5.066, 5.915], [6.528, 7.731, 4.705], [9.646, 5.486, 0.162], [9.087, 0.908, 3.851], [7.54, 9.353, 9.976], [6.592, 2.357, 3.795], [0.776, 1.609, 8.113], [0.659, 5.669, 8.778], [2.505, 9.308, 3.109], [7.744, 2.649, 6.265], [7.151, 0.269, 7.838], [3.246, 6.002, 7.296], [3.273, 9.04, 9.548], [2.302, 7.255, 4.853], [0.383, 2.177, 5.258], [10.44, 10.495, 6.237], [9.281, 7.5, 8.575], [1.204, 2.604, 10.542], [1.115, 10.572, 0.03], [10.542, 9.805, 8.718], [0.365, 7.835, 6.491]], "Ti": [[6.615, 8.879, 6.095], [0.034, 0.563, 9.525], [3.606, 7.721, 10.762], [0.624, 6.695, 5.116], [4.054, 4.941, 8.62]]}}, "run_times": ["melt and quench on the learned potential PET-MAD-S 1.6 (with VASP's single points, to correct its pressure), 6 runs (97 to 102 atoms): 6,269 to 6,856 s each on 4 vCPUs (AMD EPYC).", "r²SCAN+rVV10 relaxation in VASP, 6 runs (97 to 102 atoms): 570 to 1,937 s each on 16 vCPUs (AMD EPYC, Intel Xeon).", "r²SCAN response to a field in VASP, 4 runs (97 to 102 atoms): 1,201 to 2,758 s each on 16 vCPUs (AMD EPYC).", "r²SCAN+rVV10 force constants in VASP, 4 runs (97 to 102 atoms): 1,232 to 1,383 s each on 16 vCPUs (AMD EPYC).", "r²SCAN+rVV10 elastic constants in VASP, 6 runs (97 to 102 atoms): 1,470 to 2,737 s each on 16 vCPUs (AMD EPYC, Intel Xeon).", "HSE06 levels in VASP, 4 runs (97 to 102 atoms): 105 to 166 s each on 16 vCPUs (AMD EPYC, Intel Xeon).", "r²SCAN optical spectrum in VASP, 4 runs (97 to 102 atoms): 486 to 642 s each on 16 vCPUs (AMD EPYC, Intel Xeon)."]}